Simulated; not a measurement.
{"formula": "Lu(SeO3)F", "space_group": "P2_1/m", "property": "orbital make-up of the electronic states", "method": {"name": "r²SCAN, with Löwdin's projections of the states", "program": "our DFT code", "known_error": "In our tests on 61 crystals, our DFT code and VASP agreed within 0.05 eV on a centre and 1 point on a share nine times in ten, but another choice of orbitals often changes a share by 10 to 60% of itself, and typically moves a centre by 0.1 eV, or by 0.3 for an early metal's d and 0.7 for a metal's p."}, "notes": ["Our DFT code projects the states on free atoms' orbitals, made orthogonal by Löwdin's method, and our own script averages over energy, so counts and shares are approximate.", "A shell's centre is the mean energy of the middle 80% of its filled states, over all its element's atoms, and its marks are the means around their 10% and 90% points. Its count includes its share of the bonds, so a formally empty shell has one too.", "What a shell has below the lowest energy that is counted, as in the 2s bands of N, O and F, is left out, so its count can be short.", "Energies are from the valence-band top, and states are counted down to −12 eV. A shell may have gaps between its marks, so its centre is a mean and needn't be a level. Weight in a distant band can pull a mark far out, and the centre too.", "The shares of the highest filled and the lowest empty state are means over any states that are degenerate with them. Those within 0.3 eV can differ, since a flatter band nearby can outweigh that state.", "The rest of the states lies in shells that aren't named, such as most elements' outer s, or in no orbital, as between the atoms. Most metals' empty p shells aren't projected on, so their neighbours' counts and shares take in part of that weight.", "The d shell of Lu is wide enough to take in part of the neighbours' states, so its weight in the filled states can be too high.", "r²SCAN puts Lu's filled 4f levels too high, so their centre is too shallow.", "These states are calculated without spin–orbit coupling, which would split Lu 4f and Se 4p.", "The remaining notes are on the crystal's structure and ground state.", "The gap in r²SCAN is typically 20 to 30% too narrow, by our tests."], "structure": {"cell": {"a": 4.304, "b": 6.89, "c": 6.485, "beta": 95.08}, "sites": [["Lu", "2e", 0.0382, 0.25, 0.129], ["Se", "2e", 0.8181, 0.25, 0.6472], ["O", "2e", 0.0809, 0.25, 0.4732], ["O", "4f", 0.0499, 0.5725, 0.1796], ["F", "2e", 0.5372, 0.25, 0.1368]], "relaxed_in": "r²SCAN", "starting_structure": "a calculated one from the Materials Project"}, "values": {"filled_shells": {"Lu 5d": {"electrons_per_atom": 1.1, "centre_eV": -3.68, "lower_mark_eV": -6.3, "upper_mark_eV": -1.3}, "Lu 4f": {"electrons_per_atom": 14.0, "centre_eV": -1.93, "lower_mark_eV": -2.3, "upper_mark_eV": -1.5}, "Se 4p": {"electrons_per_atom": 2.1, "centre_eV": -4.79, "lower_mark_eV": -6.1, "upper_mark_eV": -1.1}, "O 2p": {"electrons_per_atom": 4.9, "centre_eV": -2.68, "lower_mark_eV": -6.0, "upper_mark_eV": -0.8}, "F 2p": {"electrons_per_atom": 5.6, "centre_eV": -3.72, "lower_mark_eV": -4.9, "upper_mark_eV": -2.6}}, "shares_within_0.3_eV_of_the_valence_band_top_percent": {"O 2p": 71, "Se 4p": 12, "Lu 4f": 2, "Lu 5d": 2, "F 2p": 1, "the rest": 13}, "shares_within_0.3_eV_of_the_conduction_band_bottom_percent": {"Se 4p": 54, "O 2p": 23, "Lu 5d": 5, "the rest": 18}, "shares_of_the_highest_filled_state_percent": {"O 2p": 73, "Se 4p": 12, "Lu 4f": 2, "Lu 5d": 1, "F 2p": 1, "the rest": 12}, "shares_of_the_lowest_empty_state_percent": {"Se 4p": 56, "O 2p": 23, "Lu 5d": 3, "the rest": 18}}, "ground_state": {"method": "r²SCAN", "program": "our DFT code", "energy_above_hull_meV_per_atom": 2, "magnetic_order": "none"}, "run_times": {"this_property": ["Our DFT code, r²SCAN single point with density of states (12 atoms, 96 k-points, 936-point k-mesh for the density of states): 28 s on 16 vCPUs (AMD EPYC)."]}}